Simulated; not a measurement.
{"formula": "CeNiCl6", "space_group": "P-31m", "property": "effective masses", "method": {"name": "r²SCAN+U+rVV10 without spin–orbit coupling or phonons, as the bare bands' conductivity masses, averaged over each edge's carriers at 300 K", "program": "The DFT code and BoltzTraP2 26.3.1"}, "notes": ["A carrier's mass is the harmonic mean over directions.", "The distance to the next band is the least at one k-point, among the states within 0.1 eV of the edge.", "The moments are held in their order, which a real crystal may have lost at 300 K. Another order, even of nearly the same energy, can halve or double a heavy mass.", "Values are capped at 50 mₑ. A heavier mass is only rough, and the interpolation's noise can make it far too light.", "These masses can depend strongly on the U, and with the same U two codes differed by a quarter in one of our tests. Real carriers in such a crystal may hop as small polarons, which are left out.", "The remaining notes are on the crystal's structure and ground state.", "In our tests on five chlorides and bromides, the gap in r²SCAN with a U was up to 1.5 eV too narrow.", "r²SCAN+U+rVV10 can choose the wrong magnetic order, or give one to a crystal that really has none."], "caution": "Some of these results are doubtful; see the notes after them.", "values": {"electron_mass_mₑ": "over 50", "electron_masses_by_direction_mₑ": {"in the ab plane": "over 50", "along c": "over 50"}, "electron_density_of_states_mass_mₑ": 41, "effective_density_of_conduction_states_at_300_K_per_cm3": 6.5e+21, "distance_to_the_next_conduction_band_of_its_spin_eV": 0.0, "hole_mass_mₑ": 3.9, "hole_masses_by_direction_mₑ": {"in the ab plane": 3.3, "along c": 5.9}, "hole_density_of_states_mass_mₑ": 5.9, "effective_density_of_valence_states_at_300_K_per_cm3": 3.6e+20, "distance_to_the_next_valence_band_of_its_spin_eV": 0.0}, "structure": {"cell": {"a": 6.222, "c": 6.393}, "sites": [["Ce", "1a", 0, 0, 0], ["Ni", "1b", 0, 0, 0.5], ["Cl", "6k", 0.3139, 0, 0.2755]], "relaxed_in": "r²SCAN+U+rVV10 (U = 2.4 eV on Ni)", "starting_structure": "a calculated one from the Alexandria database"}, "ground_state": {"method": "r²SCAN+U+rVV10", "program": "dft", "energy_above_hull_meV_per_atom": 94, "magnetic_order": "antiferromagnetic"}, "notes_on_the_results": {"notes": ["Electrons: 550 mₑ in the ab plane and 1100 along c, with a harmonic mean of 660. Their density-of-states mass, with all bands and valleys, is 40.8 mₑ. At the edge's own wavevector, the next band of its spin lies 0.01 eV higher. Among the states within 0.1 eV of the edge, that vertical distance falls to zero.", "The gap of these bands, 1.53 eV, is well under HSE06's, 2.86, but HSE06 can overstate the gaps of such compounds, so either may be the nearer.", "The conduction band may be cerium's 4f, which r²SCAN misplaces.", "The magnetic cell is twice as large as the crystal's primitive cell. That folds the bands, so the next band can be the same one, brought from another wavevector.", "The remaining notes are on the crystal's structure and ground state.", "The crystal's relaxation moved far from the starting structure.", "The crystal's relaxation began in space group C2/m with 8 atoms in the primitive cell, and ended within 0.03 Å of the higher symmetry of space group P-31m."], "on_the_method": {"known_error": "We have no test on magnets or on bands as narrow as its electrons' and holes', whose masses depend strongly on the functional and the U, and whose real carriers often hop as small polarons."}}, "run_times": {"this_property": ["r²SCAN+U+rVV10 single point with band energies, 7 runs (16 atoms, 96 k-points, spin-polarised): from 50 s (bands at 2 k-points) to 4.2 min (bands at 320 k-points) on 16 vCPUs, summing to 14 min.", "BoltzTraP2, band interpolation and Boltzmann transport (16 atoms, 44 bands, 544 irreducible k-points): 29 s on 4 vCPUs (AMD EPYC).", "Together these used 3.8 vCPU-hours."]}}